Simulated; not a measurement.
{"formula": "HfIr2", "space_group": "I4_1/amd", "property": "electric field gradients and quadrupole couplings", "method": {"name": "r²SCAN", "program": "dft", "known_error": "These runs use's own PAW data, which differ from the ground state's."}, "notes": ["The gradients are for atoms at rest. Vzz is the tensor's principal value of largest size. A coupling is the size of eQVzz/h, for the isotope's tabulated quadrupole moment Q (Stone, IAEA, INDC(NDS)-0833, 2021). A site's number counts its element's sites in the structure's order.", "Spin–orbit coupling is left out, which can move the gradients at and beside Hf and Ir. In our tests it moved some heavy elements' by next to nothing, and Bi's in Bi₂Se₃ by over half."], "caution": "Some of these results are doubtful; see the notes after them.", "values": {"sites": {"Hf": {"Vzz_1e21_V_per_m2": -4.53, "asymmetry": 0.07, "isotope": "177Hf", "quadrupole_coupling_size_MHz": 369, "highest_NQR_line_MHz": 79.0}, "Ir1": {"Vzz_1e21_V_per_m2": -5.79, "asymmetry": 0.12, "Vzz_axis": "at right angles to c", "isotope": "191Ir", "quadrupole_coupling_size_MHz": 114, "highest_NQR_line_MHz": 57.3}, "Ir2": {"Vzz_1e21_V_per_m2": 7.03, "asymmetry": 0.58, "Vzz_axis": "at right angles to c", "isotope": "191Ir", "quadrupole_coupling_size_MHz": 139, "highest_NQR_line_MHz": 73.2}}}, "structure": {"origin_choice": 2, "cell": {"a": 3.937, "c": 24.713}, "sites": [["Hf", "8e", 0, 0.25, 0.2982], ["Ir", "8e", 0, 0.25, 0.1247], ["Ir", "8e", 0, 0.25, 0.7931]], "relaxed_in": "r²SCAN", "starting_structure": "a calculated one from the Open Quantum Materials Database"}, "ground_state": {"method": "r²SCAN", "program": "dft", "energy_above_hull_meV_per_atom": 0, "magnetic_order": "none"}, "notes_on_the_results": {"notes": ["At Ir1, a coarser mesh of k-points changes the gradient by 8%.", "At Ir2, a coarser mesh of k-points changes the gradient by 9%.", "By Löwdin's projections in the DFT code, Ir1's d orbitals hold 7.95 electrons, and dxy + dx²−y² − (dxz + dyz)/2 − dz² is +0.02, with z along the axis of Vzz; Ir2's d orbitals hold 7.97 electrons, and dxy + dx²−y² − (dxz + dyz)/2 − dz² is −0.07, with z along the axis of Vzz. These counts move charge from anions to cations, so they compare only between sites with like neighbours, and to about 0.03 electron. A positive imbalance makes Vzz more positive, but uneven p orbitals, which aren't counted, often outweigh it.", "The gradient at Ir1 and Ir2 is less sure than the known error says.", "At Hf, a coarser mesh of k-points may change the gradient by up to a quarter, or by 0.04 × 10²¹ V/m² where it is small."]}, "run_times": {"this_property": ["r²SCAN single point with electric field gradients (12 atoms, 1,024 k-points): 2.9 min on 4 vCPUs (Intel Xeon).", "r²SCAN single point with electric field gradients on a coarser k-mesh as a check (12 atoms, 484 k-points): 2.4 min on 4 vCPUs (Intel Xeon).", "r²SCAN single point (12 atoms, 484 k-points): 38 s on 4 vCPUs (AMD EPYC).", "Together these used 24 vCPU-minutes."]}}